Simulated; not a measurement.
{"formula": "K2YIO6", "space_group": "Fm-3m", "property": "relaxed structure and formation energy", "method": {"name": "r²SCAN", "program": "dft", "known_error": "On oxides and halides in our tests, it missed measured formation enthalpies by 0.07 eV per atom and volumes by 1% on average. Its competing phases and elements may have used any of our builds. Put on one zero, their energies agreed within 0.13 meV per atom in nine of ten, but about one magnetic run in fifty ended in another state."}, "notes": ["A learned potential took the relaxation's first steps, and DFT finished it. No distortion of lower symmetry was looked for, except any that an order of spins or orbitals brings, so the crystal may be unstable against one.", "The values with spin–orbit coupling rest on a further run, with no atom moved. All the others leave it out.", "The hull is built from a list of measured and predicted phases of these elements, in the same method. Most of those were relaxed by a learned potential and then loosely by DFT, which in a few left the potential's cell as it was.", "In our tests the cohesive energies of 22 transition metals missed by 0.4 eV per atom on average, and a compound carries its elements' errors in proportion.", "The formation energy is relative to bcc K, hcp Y (ferromagnetic in r²SCAN, unlike the real metal; the moments lower that metal by about 40 meV per Y atom), solid I₂ and O₂ molecules.", "Our list of phases has no other structure of this formula, so none was compared.", "The gap in r²SCAN is typically 20 to 30% too narrow, by our tests."], "structure": {"cell": {"a": 8.226}, "sites": [["K", "8c", 0.25, 0.25, 0.25], ["Y", "4a", 0, 0, 0], ["I", "4b", 0.5, 0.5, 0.5], ["O", "24e", 0.2717, 0, 0]], "relaxed_in": "r²SCAN", "before_relaxation": {"source": "a guess, made by putting other elements into another crystal's structure, and relaxing or resizing it with learned potentials", "space_group": "Fm-3m", "cell": {"a": 8.246}, "sites": [["K", "8c", 0.25, 0.25, 0.25], ["Y", "4a", 0, 0, 0], ["I", "4b", 0.5, 0.5, 0.5], ["O", "24e", 0.2708, 0, 0]]}}, "values": {"formation_energy_eV_per_atom": -1.887, "energy_above_hull_meV_per_atom": 0, "cohesive_energy_eV_per_atom": 4.3, "band_gap_eV": 3.08, "gap_is_direct": false, "least_direct_gap_eV": 3.11, "density_g_per_cm3": 4.65, "volume_Å3_per_atom": 13.92, "magnetic_order": "none", "formation_energy_with_spin_orbit_eV_per_atom": -1.878, "band_gap_with_spin_orbit_eV": 3.09, "least_direct_gap_with_spin_orbit_eV": 3.12, "dimensions_of_bonding": 3, "is_polar": false, "nearest_neighbours_Å": {"I–O": 1.88, "Y–O": 2.23, "K–O": 2.91}, "neighbours": {"K": "12 O at 2.91 Å [KO₁₂ cuboctahedron]", "Y": "6 O at 2.23 Å [YO₆ octahedron]", "I": "6 O at 1.88 Å [IO₆ octahedron]", "O": "1 I at 1.88 Å, 1 Y at 2.23 Å and 4 K at 2.91 Å"}, "shortest_distances_of_other_pairs_Å": {"K–Y": 3.56}, "lowest_mixture_of_other_formulas": [{"formula": "K3IO5", "space_group": "P3_121", "share_of_atoms": 0.6, "formation_energy_eV_per_atom": -1.256, "structure_is_by_analogy": true}, {"formula": "Y3IO8", "space_group": "P2_1/c", "share_of_atoms": 0.4, "formation_energy_eV_per_atom": -2.652, "structure_is_by_analogy": true}], "energy_above_that_mixture_meV_per_atom": -73}, "notes_on_the_results": {"notes": ["Through its 6 O, Y shares corners with 6 I. Through its 6 O, I shares corners with 6 Y. That count leaves out K.", "The relaxed crystal is itself among the listed phases, one built by analogy with a form of Li₂YIO₆.", "No moments survive from a start with parallel spins.", "The band gap is indirect, from Γ to X. The least direct gap lies at X."]}, "run_times": {"relaxation_and_ground_state": ["The learned potential PET-MAD, first guess at the structure, which DFT may not use (10 atoms): 8 s on 4 vCPUs (Intel Xeon).", "r²SCAN single point, 3 runs (10 atoms): from 4 s (4×4×4 k-mesh) to 6 s (4×4×4 k-mesh, spin-polarised) on 4 vCPUs (AMD EPYC), summing to 15 s.", "r²SCAN relaxation (10 atoms, 4×4×4 k-mesh, 5 steps): 7 s on 4 vCPUs (AMD EPYC).", "r²SCAN single point with band energies, 2 runs (10 atoms, 4×4×4 k-mesh): 5 s (bands at 12 k-points) and 8 s (bands at 33 k-points) on 4 vCPUs (AMD EPYC).", "r²SCAN+SOC single point with band energies (10 atoms, 4×4×4 k-mesh, bands at 8 k-points): 7 s on 4 vCPUs (AMD EPYC).", "Together these used 3.3 vCPU-minutes."]}}